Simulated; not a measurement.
{"fragment": "Br", "formula": "Br", "covered_by": "C*, 12 in the cell, or 8.6 a nm²", "face": "Al₃Ta(110)", "about": "Part of a network of reactions for the thermal atomic layer deposition of Al3Ta on itself. The slab was cut from the crystal at rev-vdW-DF2's lattice (a = 3.846, c = 8.550 Å), and is 8.1 Å thick, with its lowest 57% of atoms held and Al outermost. In rev-vdW-DF2 it had the lowest surface energy of 23 endings of 9 low-index faces that aren't polar, each in its smallest cell, at chemical potentials midway between those of the film's equilibria with its two neighbouring solids. In rev-vdW-DF2's tests of this slab with Cl, CO and an adatom, a finer k-mesh than the energies' moved an energy of adsorption by up to 0.01 eV (0.7%), a wider cell (where the site was the same) by 0.01 eV (0.6%), and more held layers by 0.04 eV (2.3%), where the percentages are of those energies' mean size.", "method": "Plane-wave PAW DFT in our DFT code. rev-vdW-DF2 made the structures and vibrations, from starts that learned potentials proposed, and r²SCAN+rVV10, optB88-vdW and RPBE are single points on those structures. optB88-vdW is close kin to rev-vdW-DF2, so their agreement shows little. RPBE has no dispersion, so it binds large fragments too weakly, to the slab and to each other. A star marks what is adsorbed. Energies are electronic, with no zero-point energy unless they say so. PET-MAD ran with D3 dispersion. The slab is Al66Ta18, with its lowest 48 atoms held, in a cell of 1.40 nm² by 25 Å, with a dipole correction. Its k-mesh is 2×2 shifted for structures and 3×3 for energies, which are extrapolated from a Gaussian smearing of 0.2 eV. Each energy had a search for lower electronic states. rev-vdW-DF2's also tested for a magnet, and the other methods have spin only where it found one. In a bond or a structure the slab's atoms are marked (s) and the layer's (l), and z is from the slab's highest atom under the layer alone. Atoms count as bonded within 1.22 times the sum of their covalent radii plus 0.1 Å, and hollows of different stacking aren't told apart. Wavenumbers are with the slab held still, so by the reduced mass the stretch of a bond to one of its atoms is too low, by up to about half where that atom is much the lighter. The layer is held still too, so the stretch of a heavy atom's bond to one of its light atoms can be several times too low. The layer's copies are spectators, and whatever the equation names is added to them. Every structure has that same count, which stay whole on the slab but are arranged anew, and its energy is taken against the layer alone, as its own search arranged it, which needn't be the lowest way. What is added can squeeze the spectators into the rest of a small cell, which can cost more than on a wide face at this coverage. Only a metal atom that is added, bare or in a complex, may bond to spectators, and not if one of its ligands is their like. Any other bond to one counts as another species, and so as another step. Whether such a layer would form, or last at a process's temperature, isn't tested here.", "the_layer_alone_in_rev-vdW-DF2": {"copies_by_their_bonds": {"C to 4 Al and 1 Ta": 6, "C to 3 Al and 1 Ta": 3, "C to 4 Al and 2 Ta": 1, "C to 5 Al and 2 Ta": 1, "C to 5 Al and 1 Ta": 1}, "copies_under_a_slab_atom": 8, "it_rebuilds_the_face": "It moves atoms of the slab by up to about 1.7 Å."}, "known_errors": ["Against 9 binding energies of H, O and small molecules on Ru, Rh and Ir, derived from measurements, the mean absolute error was 0.33 eV (29% of the mean size) in rev-vdW-DF2, 0.49 (43%) in r²SCAN+rVV10, 0.33 (29%) in optB88-vdW and 0.29 (25%) in RPBE. In rev-vdW-DF2, all of them were too strong. RPBE's error is mostly that of NH₃ and two alkanes, which it binds too weakly or not at all. In rev-vdW-DF2, 7 differences between them of over 0.2 eV (0.61 on average) were 25% off, and 100% had the right sign. So rev-vdW-DF2 missed our pass mark (0.2 eV and 25%, with differences under 50% off and 85% right in sign). Trends between faces are barely tested. No measured case had a halogen, a precursor or a large ligand, or was on Mo or a compound.", "That check is of clean faces. Among spectators only two values were checked, water's binding among O on Ru and CO's barrier to burning among O on Rh (with 0.44 of a layer, against the measured 0.5), and the mean absolute error was 0.18 eV (20% of the mean size) in rev-vdW-DF2, 0.33 (37%) in r²SCAN+rVV10, 0.18 (21%) in optB88-vdW and 0.27 (30%) in RPBE. These are too few for a pass.", "A lower arrangement may exist. A fragment that is no step's reactant has seldom had such a start.", "Of 161 random states and tops on covered faces, a search twice as long from another seed found one lower by over 0.1 eV for 29 (18%), by 1.12 eV at most, and only a higher one for 25. It found one for 1 of the 2 that had none.", "In 14 random cases with no spin in the narrower cells, VASP's r²SCAN+rVV10 gave the saddles' heights over their two ends within 0.008 eV of this program's on average (1.0% of their mean size), and 0.04 eV at worst."], "search": "The learned potential PET-MAD relaxed 118 starts, and then 96 changes to the lowest. Some were set aside, as two spectators came within bonding distance (65 starts); one of the slab's atoms left its site (1 start). Another learned potential relaxed the lowest again. DFT relaxed 2 of the proposed structures.", "reaction": "Br(g) → Br*", "its_energy_eV": {"covered": {"rev-vdW-DF2": -3.93, "r²SCAN+rVV10": -4.15, "optB88-vdW": -3.94, "RPBE": -3.53, "range": "0.62 eV, 16% of their mean size (0.22 eV without RPBE)", "signs": "agree"}, "clean": {"rev-vdW-DF2": -3.42, "r²SCAN+rVV10": -3.46, "optB88-vdW": -3.43, "RPBE": -3.04}}, "rise_from_the_clean_face_eV": {"rev-vdW-DF2": -0.52, "r²SCAN+rVV10": -0.69, "optB88-vdW": -0.51, "RPBE": -0.49, "range": "0.20 eV, 36% of their mean size (0.18 eV without RPBE)", "signs": "agree"}, "in_rev-vdW-DF2": {"bonded": "Br to 2 Al", "bonded_on_the_clean_face": "Br to 2 Al", "bonds_to_the_slab_Å": {"Br1–Al(s)": [2.46, 2.62]}, "bader_charge_e": "not given, as its basins were doubtful", "work_function_eV": {"the_layer_alone": 4.2, "with_it": 4.22}, "wavenumbers_cm-1": "50 72 155", "to_the_nearest_spectators_Å": ["Br1–C(l) 3.67", "Br1–C(l) 3.86", "Br1–C(l) 3.95"], "structure_Å": "Br1 0.00 0.00 1.18; Al(s) 1.65 0.84 -0.43; Al(s) -0.98 0.22 -1.24; C(l) 2.54 -0.61 -1.40; C(l) 2.05 2.75 -0.59; C(l) -2.89 -0.57 -1.45"}, "notes_on_the_results": {"doubts": ["Br*, with the layer, moves an atom of the slab by about 1.6 Å, so it doesn't simply lie on the face as that was cut."]}, "run_times": ["a search for a fragment's layers with the learned potential PET-MAD (102 atoms): 2,537 s on 16 vCPUs (AMD EPYC).", "anneals by molecular dynamics, and relaxations with a learned potential, and not DFT (96 atoms): 113 s on one shared H100.", "relaxations with a learned potential, and not DFT, 2 runs (96 to 97 atoms): 2 s each on one shared H100.", "rev-vdW-DF2 relaxation of a slab in our DFT code, 7 runs (96 to 97 atoms): 77 to 258 s each on 16 vCPUs (AMD EPYC, Intel Xeon).", "rev-vdW-DF2 single point on a slab in our DFT code, with a search for lower electronic states, 6 runs (96 to 97 atoms): 41 to 582 s each on 16 vCPUs (AMD EPYC, Intel Xeon).", "a search for a fragment's poses with the learned potential PET-MAD (85 atoms): 47 s on 16 vCPUs (AMD EPYC).", "a search for a fragment's poses among spectators with the learned potential PET-MAD (97 atoms): 1,197 s on 16 vCPUs (Intel Xeon).", "r²SCAN+rVV10 single point on a slab in our DFT code, with a search for lower electronic states, 3 runs (96 to 97 atoms): 124 to 454 s each on 16 vCPUs (AMD EPYC, Intel Xeon).", "optB88-vdW single point on a slab in our DFT code, with a search for lower electronic states, 3 runs (96 to 97 atoms): 56 to 141 s each on 16 vCPUs (AMD EPYC, Intel Xeon).", "RPBE single point on a slab in our DFT code, with a search for lower electronic states, 3 runs (96 to 97 atoms): 59 to 140 s each on 16 vCPUs (AMD EPYC, Intel Xeon).", "rev-vdW-DF2 force constants of an adsorbate by finite differences in our DFT code (97 atoms): 275 s on 16 vCPUs (Intel Xeon)."]}